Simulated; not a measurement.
{"material": "amorphous SiO₂/largely crystalline HfO₂ with an oxide layer of 75% Ba and 25% Tb", "family": "dipole layers between amorphous silica and largely crystalline hafnia", "design": {"dopant": "Tb", "codopant": "Ba", "share": 75}, "added_cations_1e14_per_cm2": {"Ba": 5.44, "Tb": 1.81}, "method": "Learned potentials made this structure. NEP89 quenched the two films, and PET-MAD relaxed them, and then, with every mass set to 25 u, melted the middle of the stack at 5000 K, held it at 3200 K for 4.5 ps, cooled it to 1400 K in 9 ps and then to 100 K, and relaxed it. r²SCAN in our DFT code at 500 eV (PAW, Γ point, dipole correction) then relaxed it for up to 12 steps, towards 0.12 eV/Å. Atoms tagged 0 stayed where the potentials put them, and those tagged 2 moved as one body. The undoped stacks' and crystalline oxides' values were calculated beforehand in our DFT code, with the same PAW files. A threshold shift is the vacuum step of a blank, which is the same stack with a layer of HfO₂, less this stack's. The learned potential is poor for open 4f shells, so it melted Y in place of Tb, and only the DFT relaxation tells the two apart. There Tb is trivalent, with its 4f electrons held in the core, so their levels are left out of the gap.", "check_against_measurements": "This method missed its check: for six elements, differences between mean shifts were 0.32 V off, where 0.25 was allowed and predicting no change gives 0.44. That supports a large change's direction, and not its size. The other quantities are unchecked. No measured shift was compared for Ba. No measured shift was compared for Tb.", "limits": "There is no silicon channel, gate metal or fixed charge, and the layer was put at the interface by hand. The potentials have no explicit long-range electrostatics. PET-MAD's energies favour large dipoles more than r²SCAN's do, so it probably exaggerates differences between layers. The slab's free faces can set its gap. The melt's height is fixed by an assumed volume for each oxide, which the added thickness mostly repeats.", "note": "This is one small glass. Its step scatters from glass to glass by 0.6 to 1.2 V, depending on the layer, so only the mean of many is a prediction. A state's shares are as our DFT code divides it among the atoms, and another division would give other shares.", "caution": "Some of these results are doubtful; see the notes after them.", "zero_of_the_shifts": "The blank only adds HfO₂ to HfO₂, which should shift nothing, yet its vacuum step lies 0.26 ± 0.05 V from that of the stack with no layer, for an unknown cause. So the zero of these shifts is unsure by about that much, and those from the blank were mostly more negative than the measured ones.", "threshold_shift_of_all_cells_V": {"mean": -1.059, "standard_error": 0.084, "cells": 127, "mean_from_the_stack_with_no_layer": -0.798}, "r2SCAN": {"vacuum_step_hafnia_less_silica_eV": -0.496, "slab_gap_eV": 3.829, "highest_filled_state_shares": {"O": 0.95, "Si": 0.0, "Hf": 0.01, "Ba": 0.03, "Tb": 0.01}, "lowest_empty_state_shares": {"O": 0.6, "Si": 0.07, "Hf": 0.06, "Ba": 0.25, "Tb": 0.03}, "threshold_shift_V": -0.3, "largest_force_left_eV_per_angstrom": 0.287, "dopants": {"Ba": {"effective_coordination_number": 4.71, "oxygen_bond_angstrom": 2.636, "share_of_its_oxygens_on_Si": 0.32, "share_of_its_oxygens_on_Hf": 0.64}, "Tb": {"effective_coordination_number": 5.15, "oxygen_bond_angstrom": 2.283, "share_of_its_oxygens_on_Si": 0.27, "share_of_its_oxygens_on_Hf": 0.64}}, "Si_O_Si_bridges": 48, "oxygens_on_one_Si": 2, "O_O_bonds": 0}, "structure_from_the_learned_potentials": {"cell_angstrom": [10.5, 10.5, 30.0], "elements": "O Si O O Si O O O Si O O O Si Si O O Si O O Si Si Si O O O O O O O Si Si O O Si O Si Si O Si O O O O O O O Si O O Si O Si O Si O Si O O O Si O O O Si O O Si Si O O O O O O Hf O O Hf O Hf O Hf O O Hf O O O O O O Hf O O Hf Hf O O Hf O Hf O O O O O O Hf Hf Hf O Hf O Hf Hf O Hf O O O O Hf O O O Hf Hf O O Hf O O O Hf O O Hf O O O Hf O O O O O O Ba Ba O Ba Tb O O Tb O Ba O Ba Ba O", "tags": "11101001111001111000000001101101110011010000100011111010011010010000101122212222121121212211212111112211211111222112112211221221122212111222122111111111111111111", "positions_angstrom": [[0.599, 8.31, 12.726], [9.875, 9.278, 12.281], [5.97, 6.168, 9.387], [5.727, 4.44, 7.584], [4.12, 8.246, 11.93], [9.86, 3.636, 6.184], [4.069, 10.345, 7.923], [7.52, 7.859, 10.71], [0.727, 1.526, 12.152], [7.009, 3.947, 9.986], [5.64, 8.312, 12.587], [3.89, 1.062, 5.58], [5.192, 7.603, 6.368], [5.668, 2.247, 11.131], [0.844, 4.621, 10.152], [3.24, 5.719, 9.344], [1.627, 5.926, 9.507], [2.062, 2.992, 5.933], [9.553, 6.292, 6.342], [6.739, 4.906, 8.742], [4.602, 10.347, 6.378], [10.162, 10.208, 6.81], [0.714, 2.523, 8.12], [4.682, 3.587, 5.496], [3.867, 2.398, 7.839], [8.379, 8.869, 12.923], [4.988, 1.075, 12.14], [0.279, 1.008, 6.013], [8.916, 2.262, 9.464], [8.501, 8.635, 9.658], [3.622, 2.554, 6.219], [1.408, 7.115, 10.602], [4.853, 3.531, 11.494], [7.22, 7.797, 12.314], [6.201, 0.14, 6.545], [4.479, 6.776, 9.212], [1.395, 6.862, 12.235], [0.587, 1.467, 10.557], [4.22, 1.172, 8.865], [3.206, 0.974, 10.13], [7.399, 4.626, 5.608], [4.439, 8.884, 5.67], [8.222, 4.952, 8.055], [5.248, 6.187, 5.574], [5.604, 1.559, 9.624], [1.017, 6.368, 8.05], [5.783, 4.693, 5.992], [9.318, 7.638, 8.678], [10.321, 5.938, 12.463], [0.464, 4.518, 11.766], [2.274, 1.293, 12.609], [3.47, 0.675, 11.699], [10.233, 0.352, 12.764], [8.778, 4.847, 6.509], [3.361, 9.633, 12.046], [7.301, 9.563, 7.048], [8.658, 9.953, 6.269], [0.538, 3.064, 12.697], [3.058, 7.306, 12.743], [10.303, 7.266, 7.434], [7.279, 2.139, 11.591], [10.142, 0.188, 8.364], [4.367, 7.405, 7.739], [8.215, 3.107, 10.636], [7.586, 9.566, 8.65], [0.325, 8.695, 6.78], [10.347, 1.604, 9.132], [0.586, 2.57, 6.505], [9.191, 4.016, 11.527], [6.732, 8.081, 6.645], [9.561, 9.372, 10.675], [4.326, 7.868, 10.384], [8.718, 9.487, 22.489], [5.218, 6.764, 22.689], [1.719, 8.238, 24.074], [8.698, 0.557, 19.011], [3.46, 1.842, 24.498], [10.465, 0.402, 22.968], [5.212, 4.235, 22.492], [10.465, 5.651, 22.975], [8.635, 4.855, 18.365], [5.221, 8.237, 24.079], [3.45, 7.968, 20.772], [3.685, 4.219, 15.514], [6.966, 0.4, 22.976], [7.176, 3.059, 20.309], [6.964, 1.84, 24.503], [4.892, 2.658, 19.321], [10.468, 9.533, 24.442], [1.716, 6.764, 22.686], [2.06, 7.982, 18.568], [8.686, 4.494, 20.318], [1.715, 1.514, 22.682], [8.861, 8.641, 18.273], [8.712, 2.987, 24.079], [1.682, 9.136, 20.335], [1.699, 0.061, 18.752], [6.954, 5.526, 20.842], [6.799, 1.424, 19.211], [3.484, 1.639, 17.033], [1.713, 2.986, 24.076], [6.972, 9.534, 24.452], [10.161, 1.698, 17.226], [10.18, 3.107, 20.156], [3.468, 7.094, 24.498], [7.009, 8.212, 20.216], [2.026, 2.52, 19.56], [5.412, 4.3, 20.393], [0.19, 1.458, 19.207], [3.451, 6.68, 19.215], [10.465, 1.839, 24.499], [3.466, 5.651, 22.973], [8.717, 6.764, 22.688], [3.482, 1.223, 18.981], [1.511, 4.295, 20.351], [8.715, 1.517, 22.686], [9.281, 10.16, 17.011], [7.76, 9.953, 15.92], [3.47, 9.536, 24.45], [10.47, 7.091, 24.503], [0.269, 9.191, 16.23], [8.721, 9.265, 20.271], [5.224, 9.484, 22.493], [5.216, 1.513, 22.689], [9.782, 4.89, 15.691], [8.719, 8.238, 24.076], [6.966, 5.649, 22.977], [10.429, 5.499, 20.843], [3.472, 0.096, 20.78], [3.466, 0.4, 22.972], [6.956, 4.282, 24.453], [1.722, 9.485, 22.489], [4.785, 8.032, 18.56], [5.212, 2.988, 24.078], [6.902, 0.181, 20.872], [0.056, 0.216, 20.822], [5.24, 9.158, 20.321], [8.707, 4.236, 22.495], [6.97, 7.09, 24.504], [1.713, 4.235, 22.492], [8.295, 3.694, 16.587], [10.458, 4.282, 24.449], [3.461, 4.285, 24.45], [3.478, 5.172, 20.827], [6.954, 2.323, 17.383], [4.999, 5.273, 18.651], [5.277, 0.108, 18.823], [7.141, 0.79, 14.034], [0.021, 6.747, 17.674], [1.939, 5.283, 18.706], [6.862, 7.107, 17.651], [4.978, 3.625, 17.039], [6.743, 4.816, 16.176], [7.273, 6.38, 13.048], [8.732, 4.919, 13.754], [10.436, 8.21, 20.392], [1.517, 3.126, 15.588], [8.188, 3.003, 14.654], [2.616, 9.478, 16.497], [4.528, 5.097, 13.331], [1.939, 5.209, 12.383]]}, "structure_after_r2SCAN": {"cell_angstrom": [10.5, 10.5, 30.0], "elements": "O Si O O Si O O O Si O O O Si Si O O Si O O Si Si Si O O O O O O O Si Si O O Si O Si Si O Si O O O O O O O Si O O Si O Si O Si O Si O O O Si O O O Si O O Si Si O O O O O O Hf O O Hf O Hf O Hf O O Hf O O O O O O Hf O O Hf Hf O O Hf O Hf O O O O O O Hf Hf Hf O Hf O Hf Hf O Hf O O O O Hf O O O Hf Hf O O Hf O O O Hf O O Hf O O O Hf O O O O O O Ba Ba O Ba Tb O O Tb O Ba O Ba Ba O", "tags": "11101001111001111000000001101101110011010000100011111010011010010000101122212222121121212211212111112211211111222112112211221221122212111222122111111111111111111", "positions_angstrom": [[0.549, 8.331, 12.711], [9.834, 9.312, 12.272], [5.968, 6.163, 9.39], [5.727, 4.44, 7.584], [4.063, 8.299, 11.898], [9.86, 3.636, 6.184], [4.069, 10.345, 7.923], [7.476, 7.903, 10.681], [0.694, 1.553, 12.132], [6.986, 3.908, 9.95], [5.581, 8.43, 12.553], [3.89, 1.062, 5.58], [5.192, 7.603, 6.368], [5.655, 2.224, 11.075], [0.84, 4.634, 10.144], [3.238, 5.724, 9.352], [1.62, 5.937, 9.511], [2.062, 2.992, 5.933], [9.553, 6.292, 6.342], [6.739, 4.906, 8.742], [4.602, 10.347, 6.378], [10.162, 10.208, 6.81], [0.714, 2.523, 8.12], [4.682, 3.587, 5.496], [3.867, 2.398, 7.839], [8.321, 8.939, 12.882], [4.954, 1.089, 12.111], [0.279, 1.008, 6.013], [8.905, 2.239, 9.45], [8.5, 8.642, 9.654], [3.622, 2.554, 6.219], [1.388, 7.141, 10.58], [4.801, 3.502, 11.348], [7.156, 7.883, 12.278], [6.201, 0.14, 6.545], [4.479, 6.776, 9.212], [1.322, 6.891, 12.215], [0.596, 1.454, 10.54], [4.22, 1.172, 8.865], [3.185, 1.022, 10.107], [7.399, 4.626, 5.608], [4.439, 8.884, 5.67], [8.222, 4.952, 8.055], [5.248, 6.187, 5.574], [5.628, 1.49, 9.593], [1.017, 6.368, 8.05], [5.783, 4.693, 5.992], [9.318, 7.638, 8.678], [10.242, 5.977, 12.401], [0.399, 4.553, 11.748], [2.251, 1.347, 12.599], [3.429, 0.721, 11.676], [10.222, 0.373, 12.74], [8.778, 4.847, 6.509], [3.285, 9.676, 11.99], [7.301, 9.563, 7.048], [8.658, 9.953, 6.269], [0.509, 3.092, 12.632], [3.002, 7.36, 12.713], [10.303, 7.266, 7.434], [7.252, 2.131, 11.564], [10.142, 0.188, 8.364], [4.367, 7.405, 7.739], [8.198, 3.091, 10.613], [7.586, 9.566, 8.65], [0.325, 8.695, 6.78], [10.347, 1.604, 9.132], [0.586, 2.57, 6.505], [9.155, 4.032, 11.474], [6.732, 8.081, 6.645], [9.554, 9.386, 10.661], [4.313, 7.881, 10.368], [8.699, 9.496, 22.087], [5.2, 6.774, 22.286], [1.7, 8.248, 23.672], [8.691, 0.523, 18.635], [3.442, 1.852, 24.096], [10.446, 0.411, 22.566], [5.193, 4.244, 22.09], [10.446, 5.66, 22.573], [8.608, 4.818, 17.993], [5.202, 8.247, 23.677], [3.441, 7.971, 20.368], [3.769, 4.327, 15.216], [6.948, 0.41, 22.573], [7.165, 3.06, 19.893], [6.946, 1.849, 24.101], [4.903, 2.658, 18.898], [10.45, 9.543, 24.039], [1.698, 6.773, 22.284], [2.067, 8.005, 18.156], [8.676, 4.491, 19.947], [1.696, 1.524, 22.28], [8.881, 8.593, 17.919], [8.694, 2.996, 23.677], [1.68, 9.161, 19.932], [1.664, 0.088, 18.323], [6.938, 5.524, 20.442], [6.767, 1.405, 18.838], [3.475, 1.605, 16.61], [1.694, 2.996, 23.673], [6.953, 9.543, 24.049], [9.995, 1.899, 16.901], [10.178, 3.117, 19.773], [3.449, 7.104, 24.096], [6.993, 8.229, 19.819], [2.007, 2.533, 19.144], [5.408, 4.304, 19.994], [0.172, 1.474, 18.832], [3.451, 6.693, 18.804], [10.446, 1.849, 24.097], [3.448, 5.66, 22.571], [8.699, 6.774, 22.285], [3.464, 1.24, 18.555], [1.508, 4.304, 19.952], [8.696, 1.527, 22.284], [9.168, 10.114, 16.682], [7.606, 9.706, 15.7], [3.452, 9.546, 24.048], [10.451, 7.101, 24.1], [0.196, 9.302, 15.841], [8.715, 9.259, 19.908], [5.205, 9.494, 22.091], [5.198, 1.523, 22.287], [9.884, 4.814, 15.469], [8.701, 8.247, 23.674], [6.947, 5.659, 22.574], [10.421, 5.508, 20.425], [3.44, 0.111, 20.361], [3.447, 0.41, 22.57], [6.937, 4.292, 24.051], [1.704, 9.495, 22.086], [4.793, 8.026, 18.153], [5.194, 2.998, 23.676], [6.877, 0.182, 20.473], [0.04, 0.236, 20.43], [5.222, 9.158, 19.917], [8.688, 4.246, 22.093], [6.951, 7.1, 24.102], [1.694, 4.245, 22.09], [8.543, 3.456, 16.347], [10.439, 4.292, 24.047], [3.443, 4.295, 24.048], [3.473, 5.186, 20.416], [6.993, 2.195, 16.963], [5.037, 5.278, 18.24], [5.246, 0.105, 18.422], [6.983, 0.825, 14.001], [0.026, 6.722, 17.328], [1.947, 5.275, 18.294], [6.886, 7.102, 17.225], [5.148, 3.662, 16.643], [6.948, 4.674, 15.636], [7.165, 6.459, 12.976], [8.572, 4.898, 13.716], [10.445, 8.229, 20.022], [1.614, 3.208, 15.307], [8.414, 2.809, 14.421], [2.579, 9.501, 16.065], [4.57, 5.192, 13.092], [1.867, 5.254, 12.401]]}, "notes_on_the_results": {"known_limit": "Where our DFT code holds a lanthanide's 4f shell in the core, it uses pslibrary's PAW files with an added f projector. That projector was set by agreement with VASP, so a repeat in VASP isn't wholly independent. "}, "run_times": ["melt and quench of 2 cells with the learned potential PET-MAD, 64 runs (161 atoms): 2,252 to 5,806 s each on 4 vCPUs (AMD EPYC, Intel Xeon).", "r²SCAN relaxation in our DFT code, 127 runs (161 atoms): 147 to 1,047 s each on 16 vCPUs (AMD EPYC, Intel Xeon).", "HSE06 single point in our DFT code, 4 runs (161 atoms): 501 to 868 s each on 16 vCPUs (AMD EPYC, Intel Xeon)."]}